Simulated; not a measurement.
{"material": "amorphous Be₀.₆Tb₀.₄O₁.₂ on GaN", "family": "amorphous insulators on GaN and silicon carbide", "design": {"channel": "GaN", "host": "Be", "guest": "Tb", "share": 0.4, "nitrogen": 0}, "what": "one periodic stack of amorphous Be₀.₆Tb₀.₄O₁.₂ and GaN(0001), with two interfaces", "formula": "Be33Ga120Tb22H18N120O75", "method": "Quenched from the melt with the learned potential PET-MAD, and partly relaxed in r²SCAN (our DFT code) with the channel's inner planes held. The barriers use this stack's line-up, HSE06 edges for the channel, and dielectric-dependent PBE0 edges for the vibrating glass. The channel is two mirrored halves, whose backs are capped with hydrogen and face each other across a gap.", "check_against_measurements": {"summary": "Barriers for holes were compared with 18 photoemission values from three groups, mostly of simple oxides on GaN. A change of insulator within one group's values was 0.63 eV off, against 1.03 eV for predicting no change, but among the metal oxides alone it was hardly better than predicting no change. Barriers for electrons failed the same check (1.6 eV off, no better than no change), and oxynitrides, the interface's own dipole and the other properties are unchecked.", "properties": {"barrier for holes": {"bar": "missed, with an error in a change of 0.63 eV, where 0.5 was allowed and predicting no change gives 1.03", "least_change_taken_as_resolved": "0.65 eV"}}, "failed": {"barrier for electrons": "an error in a change of 1.63 eV, against a bar of 0.50 and 1.60 for predicting no change"}}, "known_limit": "Against 12 measured cases on GaN and SiC, ten of this method's conduction edges were within about 0.8 eV, as often high as low. MgO's was about 3 eV too low, and that of an oxide of Al and Ti 1.5 eV too high. So a change in the barrier for electrons between insulators was no better than predicting none. Where our DFT code holds a lanthanide's 4f shell in the core, it uses pslibrary's PAW files with an added f projector. That projector was set by agreement with VASP, so a repeat in VASP isn't wholly independent.", "caveats": ["The learned potential treated Tb as Y. DFT has Tb with its 4f shell in the core, so the edges leave out any 4f levels.", "By our own rule, a cell is partly crystallised if its cations' strongest Bragg peak is over half a perfect crystal's. Glassy ones have 0.15 to 0.4 of it, and some lie between.", "The hybrid's gaps of these glasses can miss those of real films by about 2 eV either way. Silica's is 9.9 eV against a measured 8.9 (Afanas'ev and Stesmans, 2000), and MgO's barriers on GaN are 2.3 eV for holes and 0.1 for electrons, against a measured 1.2 and 2.8 (Supardan and colleagues, 2019)."], "quench_ps": 13.8, "partly_crystallised": false, "strongest_bragg_peak_of_the_cations": 0.136, "barriers_ev": {"electrons": 2.269, "holes": 0.924}, "r2scan_gap_at_one_k_point_ev": 2.4, "largest_force_left_ev_angstrom": 0.071, "structure_from_learned_potential": {"lattice_angstrom": [[9.567, 5.524, 0.0], [-9.567, 5.524, 0.0], [0.0, 0.0, 45.067]], "sites_fractional": [["Ga", 0.0011, 0.4985, 0.6268], ["Ga", 0.1674, 0.833, 0.6222], ["Ga", 0.003, 0.0007, 0.6203], ["Ga", 0.16, 0.3257, 0.6246], ["Ga", 0.3338, 0.6656, 0.6257], ["Ga", 0.3346, 0.1692, 0.6182], ["Ga", 0.5021, 0.4967, 0.6218], ["Ga", 0.6722, 0.8367, 0.6227], ["Ga", 0.5019, 0.0038, 0.6221], ["Ga", 0.6689, 0.3354, 0.6209], ["Ga", 0.8413, 0.6712, 0.6218], ["Ga", 0.831, 0.1655, 0.62], ["N", 0.168, 0.6644, 0.6101], ["N", 0.3339, 0.9981, 0.6077], ["N", 0.1664, 0.1681, 0.6068], ["N", 0.3325, 0.4978, 0.6106], ["N", 0.5008, 0.8327, 0.6101], ["N", 0.5045, 0.3362, 0.606], ["N", 0.6689, 0.6674, 0.6094], ["N", 0.834, 0.9999, 0.6069], ["N", 0.6658, 0.1674, 0.6068], ["N", 0.8383, 0.5019, 0.6091], ["N", 0.0045, 0.8354, 0.6069], ["N", 0.9995, 0.3342, 0.6089], ["Ga", 0.1666, 0.6655, 0.5661], ["Ga", 0.3333, 0.9989, 0.5645], ["Ga", 0.166, 0.1675, 0.5642], ["Ga", 0.3327, 0.4996, 0.5661], ["Ga", 0.4997, 0.8327, 0.5658], ["Ga", 0.5012, 0.3344, 0.5637], ["Ga", 0.6671, 0.6668, 0.5653], ["Ga", 0.8331, 0.9998, 0.5642], ["Ga", 0.6663, 0.1666, 0.5642], ["Ga", 0.8349, 0.5002, 0.5655], ["Ga", 0.0009, 0.8337, 0.5643], ["Ga", 0.0005, 0.3344, 0.5655], ["N", 0.0, 0.5, 0.5507], ["N", 0.1667, 0.8333, 0.5507], ["N", 0.0, 0.0, 0.5507], ["N", 0.1667, 0.3333, 0.5507], ["N", 0.3333, 0.6667, 0.5507], ["N", 0.3333, 0.1667, 0.5507], ["N", 0.5, 0.5, 0.5507], ["N", 0.6667, 0.8333, 0.5507], ["N", 0.5, 0.0, 0.5507], ["N", 0.6667, 0.3333, 0.5507], ["N", 0.8333, 0.6667, 0.5507], ["N", 0.8333, 0.1667, 0.5507], ["Ga", 0.0, 0.5, 0.5073], ["Ga", 0.1667, 0.8333, 0.5073], ["Ga", 0.0, 0.0, 0.5073], ["Ga", 0.1667, 0.3333, 0.5073], ["Ga", 0.3333, 0.6667, 0.5073], ["Ga", 0.3333, 0.1667, 0.5073], ["Ga", 0.5, 0.5, 0.5073], ["Ga", 0.6667, 0.8333, 0.5073], ["Ga", 0.5, 0.0, 0.5073], ["Ga", 0.6667, 0.3333, 0.5073], ["Ga", 0.8333, 0.6667, 0.5073], ["Ga", 0.8333, 0.1667, 0.5073], ["N", 0.1667, 0.6667, 0.4931], ["N", 0.3333, 1.0, 0.4931], ["N", 0.1667, 0.1667, 0.4931], ["N", 0.3333, 0.5, 0.4931], ["N", 0.5, 0.8333, 0.4931], ["N", 0.5, 0.3333, 0.4931], ["N", 0.6667, 0.6667, 0.4931], ["N", 0.8333, 1.0, 0.4931], ["N", 0.6667, 0.1667, 0.4931], ["N", 0.8333, 0.5, 0.4931], ["N", 0.0, 0.8333, 0.4931], ["N", 1.0, 0.3333, 0.4931], ["Ga", 0.1667, 0.6667, 0.4497], ["Ga", 0.3333, 1.0, 0.4497], ["Ga", 0.1667, 0.1667, 0.4497], ["Ga", 0.3333, 0.5, 0.4497], ["Ga", 0.5, 0.8333, 0.4497], ["Ga", 0.5, 0.3333, 0.4497], ["Ga", 0.6667, 0.6667, 0.4497], ["Ga", 0.8333, 1.0, 0.4497], ["Ga", 0.6667, 0.1667, 0.4497], ["Ga", 0.8333, 0.5, 0.4497], ["Ga", 0.0, 0.8333, 0.4497], ["Ga", 1.0, 0.3333, 0.4497], ["N", 0.0, 0.5, 0.4355], ["N", 0.1667, 0.8333, 0.4355], ["N", 0.0, 0.0, 0.4355], ["N", 0.1667, 0.3333, 0.4355], ["N", 0.3333, 0.6667, 0.4355], ["N", 0.3333, 0.1667, 0.4355], ["N", 0.5, 0.5, 0.4355], ["N", 0.6667, 0.8333, 0.4355], ["N", 0.5, 0.0, 0.4355], ["N", 0.6667, 0.3333, 0.4355], ["N", 0.8333, 0.6667, 0.4355], ["N", 0.8333, 0.1667, 0.4355], ["Ga", 0.0, 0.5, 0.3921], ["Ga", 0.1667, 0.8333, 0.3921], ["Ga", 0.0, 0.0, 0.3921], ["Ga", 0.1667, 0.3333, 0.3921], ["Ga", 0.3333, 0.6667, 0.3921], ["Ga", 0.3333, 0.1667, 0.3921], ["Ga", 0.5, 0.5, 0.3921], ["Ga", 0.6667, 0.8333, 0.3921], ["Ga", 0.5, 0.0, 0.3921], ["Ga", 0.6667, 0.3333, 0.3921], ["Ga", 0.8333, 0.6667, 0.3921], ["Ga", 0.8333, 0.1667, 0.3921], ["N", 0.1667, 0.6667, 0.3779], ["N", 0.3333, 1.0, 0.3779], ["N", 0.1667, 0.1667, 0.3779], ["N", 0.3333, 0.5, 0.3779], ["N", 0.5, 0.8333, 0.3779], ["N", 0.5, 0.3333, 0.3779], ["N", 0.6667, 0.6667, 0.3779], ["N", 0.8333, 1.0, 0.3779], ["N", 0.6667, 0.1667, 0.3779], ["N", 0.8333, 0.5, 0.3779], ["N", 0.0, 0.8333, 0.3779], ["N", 1.0, 0.3333, 0.3779], ["H", 0.3333, 1.0, 0.3552], ["H", 0.1667, 0.1667, 0.3552], ["H", 0.3333, 0.5, 0.3552], ["H", 0.5, 0.8333, 0.3552], ["H", 0.6667, 0.6667, 0.3552], ["H", 0.6667, 0.1667, 0.3552], ["H", 0.8333, 0.5, 0.3552], ["H", 0.0, 0.8333, 0.3552], ["H", 1.0, 0.3333, 0.3552], ["Ga", 0.0013, 0.5066, 0.9992], ["Ga", 0.161, 0.8352, 0.9984], ["Ga", 0.9948, 0.9982, 0.9995], ["Ga", 0.1677, 0.3377, 0.9968], ["Ga", 0.3294, 0.6692, 0.0023], ["Ga", 0.3305, 0.1656, 0.0027], ["Ga", 0.4958, 0.4933, 0.0012], ["Ga", 0.6596, 0.8267, 0.9992], ["Ga", 0.4983, 0.0014, 0.0082], ["Ga", 0.665, 0.3331, 0.002], ["Ga", 0.8327, 0.6674, 0.9999], ["Ga", 0.8289, 0.164, 0.9961], ["N", 0.1654, 0.6719, 0.0152], ["N", 0.3292, 0.9971, 0.015], ["N", 0.1627, 0.1688, 0.0135], ["N", 0.3326, 0.5017, 0.0141], ["N", 0.4993, 0.8341, 0.015], ["N", 0.4978, 0.331, 0.0166], ["N", 0.6626, 0.6628, 0.0137], ["N", 0.8254, 0.9968, 0.0129], ["N", 0.6677, 0.1666, 0.0148], ["N", 0.8327, 0.4996, 0.0142], ["N", 0.9962, 0.8346, 0.015], ["N", 0.997, 0.3333, 0.0112], ["Ga", 0.166, 0.6675, 0.0578], ["Ga", 0.3306, 0.9989, 0.0588], ["Ga", 0.1652, 0.1673, 0.0571], ["Ga", 0.3327, 0.499, 0.0575], ["Ga", 0.5005, 0.8318, 0.0588], ["Ga", 0.5, 0.3334, 0.0588], ["Ga", 0.6667, 0.6661, 0.0573], ["Ga", 0.8324, 0.9999, 0.0566], ["Ga", 0.6695, 0.1686, 0.0585], ["Ga", 0.8343, 0.5007, 0.0575], ["Ga", 0.9995, 0.8337, 0.0576], ["Ga", 0.9999, 0.3334, 0.056], ["N", 0.0, 0.5, 0.0718], ["N", 0.1667, 0.8333, 0.0718], ["N", 0.0, 0.0, 0.0718], ["N", 0.1667, 0.3333, 0.0718], ["N", 0.3333, 0.6667, 0.0718], ["N", 0.3333, 0.1667, 0.0718], ["N", 0.5, 0.5, 0.0718], ["N", 0.6667, 0.8333, 0.0718], ["N", 0.5, 0.0, 0.0718], ["N", 0.6667, 0.3333, 0.0718], ["N", 0.8333, 0.6667, 0.0718], ["N", 0.8333, 0.1667, 0.0718], ["Ga", 0.0, 0.5, 0.1153], ["Ga", 0.1667, 0.8333, 0.1153], ["Ga", 0.0, 0.0, 0.1153], ["Ga", 0.1667, 0.3333, 0.1153], ["Ga", 0.3333, 0.6667, 0.1153], ["Ga", 0.3333, 0.1667, 0.1153], ["Ga", 0.5, 0.5, 0.1153], ["Ga", 0.6667, 0.8333, 0.1153], ["Ga", 0.5, 0.0, 0.1153], ["Ga", 0.6667, 0.3333, 0.1153], ["Ga", 0.8333, 0.6667, 0.1153], ["Ga", 0.8333, 0.1667, 0.1153], ["N", 0.1667, 0.6667, 0.1295], ["N", 0.3333, 1.0, 0.1295], ["N", 0.1667, 0.1667, 0.1295], ["N", 0.3333, 0.5, 0.1295], ["N", 0.5, 0.8333, 0.1295], ["N", 0.5, 0.3333, 0.1295], ["N", 0.6667, 0.6667, 0.1295], ["N", 0.8333, 1.0, 0.1295], ["N", 0.6667, 0.1667, 0.1295], ["N", 0.8333, 0.5, 0.1295], ["N", 0.0, 0.8333, 0.1295], ["N", 1.0, 0.3333, 0.1295], ["Ga", 0.1667, 0.6667, 0.1729], ["Ga", 0.3333, 1.0, 0.1729], ["Ga", 0.1667, 0.1667, 0.1729], ["Ga", 0.3333, 0.5, 0.1729], ["Ga", 0.5, 0.8333, 0.1729], ["Ga", 0.5, 0.3333, 0.1729], ["Ga", 0.6667, 0.6667, 0.1729], ["Ga", 0.8333, 1.0, 0.1729], ["Ga", 0.6667, 0.1667, 0.1729], ["Ga", 0.8333, 0.5, 0.1729], ["Ga", 0.0, 0.8333, 0.1729], ["Ga", 1.0, 0.3333, 0.1729], ["N", 0.0, 0.5, 0.1871], ["N", 0.1667, 0.8333, 0.1871], ["N", 0.0, 0.0, 0.1871], ["N", 0.1667, 0.3333, 0.1871], ["N", 0.3333, 0.6667, 0.1871], ["N", 0.3333, 0.1667, 0.1871], ["N", 0.5, 0.5, 0.1871], ["N", 0.6667, 0.8333, 0.1871], ["N", 0.5, 0.0, 0.1871], ["N", 0.6667, 0.3333, 0.1871], ["N", 0.8333, 0.6667, 0.1871], ["N", 0.8333, 0.1667, 0.1871], ["Ga", 0.0, 0.5, 0.2305], ["Ga", 0.1667, 0.8333, 0.2305], ["Ga", 0.0, 0.0, 0.2305], ["Ga", 0.1667, 0.3333, 0.2305], ["Ga", 0.3333, 0.6667, 0.2305], ["Ga", 0.3333, 0.1667, 0.2305], ["Ga", 0.5, 0.5, 0.2305], ["Ga", 0.6667, 0.8333, 0.2305], ["Ga", 0.5, 0.0, 0.2305], ["Ga", 0.6667, 0.3333, 0.2305], ["Ga", 0.8333, 0.6667, 0.2305], ["Ga", 0.8333, 0.1667, 0.2305], ["N", 0.1667, 0.6667, 0.2447], ["N", 0.3333, 1.0, 0.2447], ["N", 0.1667, 0.1667, 0.2447], ["N", 0.3333, 0.5, 0.2447], ["N", 0.5, 0.8333, 0.2447], ["N", 0.5, 0.3333, 0.2447], ["N", 0.6667, 0.6667, 0.2447], ["N", 0.8333, 1.0, 0.2447], ["N", 0.6667, 0.1667, 0.2447], ["N", 0.8333, 0.5, 0.2447], ["N", 0.0, 0.8333, 0.2447], ["N", 1.0, 0.3333, 0.2447], ["H", 0.3333, 1.0, 0.2674], ["H", 0.1667, 0.1667, 0.2674], ["H", 0.3333, 0.5, 0.2674], ["H", 0.5, 0.8333, 0.2674], ["H", 0.6667, 0.6667, 0.2674], ["H", 0.6667, 0.1667, 0.2674], ["H", 0.8333, 0.5, 0.2674], ["H", 0.0, 0.8333, 0.2674], ["H", 1.0, 0.3333, 0.2674], ["O", 0.4839, 0.2644, 0.7044], ["O", 0.1479, 0.4518, 0.7164], ["O", 0.1399, 0.3124, 0.6653], ["O", 0.3362, 0.6877, 0.9614], ["Be", 0.6592, 0.7548, 0.8675], ["O", 0.6421, 0.3069, 0.6615], ["O", 0.4957, 0.0749, 0.9089], ["O", 0.9498, 0.0477, 0.7593], ["O", 0.793, 0.2986, 0.8014], ["O", 0.6301, 0.3106, 0.9623], ["O", 0.0413, 0.5711, 0.9603], ["Tb", 0.8505, 0.8739, 0.7946], ["Be", 0.9246, 0.3039, 0.8163], ["O", 0.2254, 0.3968, 0.8738], ["Be", 0.7014, 0.1453, 0.7925], ["O", 0.1562, 0.0595, 0.7106], ["Be", 0.4889, 0.3036, 0.956], ["Tb", 0.1647, 0.6525, 0.7012], ["O", 0.6806, 0.9746, 0.7339], ["Be", 0.6523, 0.4276, 0.8733], ["Tb", 0.1735, 0.3017, 0.8268], ["Be", 0.4943, 0.3111, 0.6702], ["Tb", 0.8627, 0.6442, 0.747], ["O", 0.3083, 0.5198, 0.8061], ["Be", 0.0458, 0.7102, 0.8438], ["O", 0.0214, 0.3184, 0.7884], ["O", 0.5766, 0.0712, 0.7714], ["O", 0.7725, 0.0535, 0.7937], ["O", 0.6408, 0.4107, 0.9071], ["O", 0.0168, 0.8321, 0.778], ["O", 0.4142, 0.2029, 0.759], ["O", 0.5131, 0.4733, 0.6636], ["Tb", 0.319, 0.0309, 0.6897], ["O", 0.9123, 0.0689, 0.7032], ["O", 0.1976, 0.3755, 0.9566], ["O", 0.4945, 0.3907, 0.8091], ["O", 0.2949, 0.9314, 0.7676], ["Be", 0.0661, 0.7966, 0.8932], ["Tb", 0.3389, 0.629, 0.8817], ["Tb", 0.7449, 0.4678, 0.8163], ["Tb", 0.9528, 0.2973, 0.6948], ["Be", 0.6401, 0.9508, 0.77], ["O", 0.7977, 0.1448, 0.9557], ["O", 0.1978, 0.8086, 0.8343], ["Be", 0.349, 0.4211, 0.9388], ["O", 0.2087, 0.9398, 0.8961], ["O", 0.5147, 0.6667, 0.8563], ["O", 0.7809, 0.8006, 0.732], ["O", 0.3449, 0.6672, 0.6678], ["Be", 0.8301, 0.7322, 0.8627], ["Tb", 0.6903, 0.6511, 0.69], ["O", 0.0387, 0.0504, 0.8285], ["O", 0.4849, 0.4454, 0.9603], ["O", 0.728, 0.5748, 0.8584], ["O", 0.981, 0.0065, 0.6599], ["Tb", 0.8766, 0.0503, 0.8596], ["Be", 0.7053, 0.1352, 0.7354], ["Be", 0.3015, 0.3131, 0.8822], ["Be", 0.0067, 0.5363, 0.9146], ["Be", 0.3197, 0.8376, 0.7465], ["Be", 0.4661, 0.6941, 0.9462], ["Be", 0.3536, 0.947, 0.9008], ["O", 0.2471, 0.679, 0.7531], ["O", 0.6985, 0.8571, 0.6645], ["O", 0.9937, 0.672, 0.9134], ["Be", 0.1891, 0.609, 0.9468], ["O", 0.351, 0.1911, 0.6577], ["O", 0.3619, 0.3928, 0.7323], ["O", 0.7976, 0.1407, 0.6608], ["Be", 0.6573, 0.1695, 0.6722], ["O", 0.6039, 0.3108, 0.8505], ["O", 0.2969, 0.2913, 0.9157], ["O", 0.9685, 0.581, 0.8259], ["O", 0.737, 0.6371, 0.7896], ["O", 0.0052, 0.4913, 0.6677], ["Be", 0.9124, 0.1603, 0.7713], ["Be", 0.6513, 0.3362, 0.7049], ["Be", 0.4619, 0.2681, 0.8345], ["O", 0.1344, 0.8505, 0.9589], ["O", 0.8451, 0.667, 0.9594], ["Be", 0.9026, 0.3652, 0.7705], ["O", 0.8679, 0.6971, 0.662], ["Tb", 0.1604, 0.0478, 0.7591], ["O", 0.5224, 0.6792, 0.7155], ["Tb", 0.5324, 0.6081, 0.811], ["O", 0.4377, 0.5834, 0.922], ["O", 0.1588, 0.8352, 0.6635], ["Be", 0.4271, 0.2986, 0.7327], ["O", 0.3508, 0.1672, 0.9624], ["O", 0.8578, 0.2375, 0.7476], ["O", 0.9618, 0.2601, 0.8447], ["O", 0.3829, 0.127, 0.811], ["O", 0.0214, 0.7292, 0.7111], ["O", 0.3557, 0.8723, 0.7134], ["Tb", 0.0765, 0.3242, 0.9126], ["Tb", 0.1734, 0.0628, 0.9327], ["Tb", 0.2038, 0.0067, 0.8437], ["O", 0.7135, 0.4928, 0.7151], ["Be", 0.8414, 0.0096, 0.6708], ["O", 0.9122, 0.379, 0.9093], ["Be", 0.8411, 0.9752, 0.7315], ["O", 0.7478, 0.78, 0.8966], ["O", 0.5143, 0.0246, 0.6637], ["Be", 0.6254, 0.7579, 0.7422], ["Tb", 0.6705, 0.5966, 0.9272], ["O", 0.3221, 0.238, 0.8557], ["O", 0.9421, 0.5185, 0.7656], ["Tb", 0.232, 0.4457, 0.7614], ["O", 0.9868, 0.0107, 0.9592], ["Be", 0.0087, 0.7604, 0.6784], ["Be", 0.0449, 0.0629, 0.691], ["Tb", 0.5285, 0.8594, 0.6926], ["Tb", 0.3261, 0.4614, 0.6898], ["O", 0.405, 0.8444, 0.8911], ["Be", 0.549, 0.9793, 0.8949], ["O", 0.7042, 0.0266, 0.8933], ["O", 0.165, 0.566, 0.914], ["Tb", 0.6977, 0.2487, 0.922], ["O", 0.6946, 0.2132, 0.7067], ["O", 0.6044, 0.7912, 0.7757], ["O", 0.9947, 0.096, 0.9016], ["O", 0.2342, 0.2486, 0.7842], ["O", 0.7722, 0.8245, 0.8422], ["O", 0.9921, 0.7928, 0.8636], ["Be", 0.3854, 0.2622, 0.7893], ["Tb", 0.1288, 0.7107, 0.7897], ["Be", 0.4278, 0.0788, 0.7776], ["Be", 0.0022, 0.7017, 0.9484], ["Tb", 0.8029, 0.97, 0.9311], ["O", 0.6212, 0.7886, 0.958]]}, "structure_after_r2scan": {"lattice_angstrom": [[9.567, 5.524, 0.0], [-9.567, 5.524, 0.0], [0.0, 0.0, 45.067]], "sites_fractional": [["Ga", 0.0025, 0.4981, 0.6265], ["Ga", 0.1685, 0.8324, 0.6223], ["Ga", 0.0042, 0.0003, 0.6202], ["Ga", 0.1622, 0.3258, 0.6245], ["Ga", 0.3353, 0.6652, 0.6259], ["Ga", 0.3357, 0.1687, 0.6187], ["Ga", 0.5041, 0.4959, 0.622], ["Ga", 0.6731, 0.8357, 0.6226], ["Ga", 0.5029, 0.0029, 0.6223], ["Ga", 0.6701, 0.3343, 0.6209], ["Ga", 0.8428, 0.6709, 0.6216], ["Ga", 0.8323, 0.1642, 0.6197], ["N", 0.1695, 0.6641, 0.6101], ["N", 0.3351, 0.9979, 0.6079], ["N", 0.1682, 0.1679, 0.6069], ["N", 0.3345, 0.4976, 0.6108], ["N", 0.502, 0.8323, 0.6101], ["N", 0.5057, 0.3355, 0.6061], ["N", 0.6702, 0.6667, 0.6093], ["N", 0.8351, 0.9987, 0.6067], ["N", 0.667, 0.1666, 0.6068], ["N", 0.8392, 0.5012, 0.6091], ["N", 0.0061, 0.8354, 0.6068], ["N", 0.0008, 0.3334, 0.6089], ["Ga", 0.1668, 0.6656, 0.5662], ["Ga", 0.3334, 0.999, 0.5648], ["Ga", 0.1664, 0.1675, 0.5644], ["Ga", 0.3329, 0.4996, 0.5663], ["Ga", 0.4998, 0.8327, 0.5659], ["Ga", 0.5013, 0.3342, 0.5639], ["Ga", 0.6672, 0.6668, 0.5654], ["Ga", 0.8333, 0.9996, 0.5642], ["Ga", 0.6663, 0.1665, 0.5642], ["Ga", 0.835, 0.5001, 0.5655], ["Ga", 0.0012, 0.8338, 0.5643], ["Ga", 0.0008, 0.3344, 0.5656], ["N", 0.0, 0.5, 0.5507], ["N", 0.1667, 0.8333, 0.5507], ["N", 0.0, 0.0, 0.5507], ["N", 0.1667, 0.3333, 0.5507], ["N", 0.3333, 0.6667, 0.5507], ["N", 0.3333, 0.1667, 0.5507], ["N", 0.5, 0.5, 0.5507], ["N", 0.6667, 0.8333, 0.5507], ["N", 0.5, 0.0, 0.5507], ["N", 0.6667, 0.3333, 0.5507], ["N", 0.8333, 0.6667, 0.5507], ["N", 0.8333, 0.1667, 0.5507], ["Ga", 0.0, 0.5, 0.5073], ["Ga", 0.1667, 0.8333, 0.5073], ["Ga", 0.0, 0.0, 0.5073], ["Ga", 0.1667, 0.3333, 0.5073], ["Ga", 0.3333, 0.6667, 0.5073], ["Ga", 0.3333, 0.1667, 0.5073], ["Ga", 0.5, 0.5, 0.5073], ["Ga", 0.6667, 0.8333, 0.5073], ["Ga", 0.5, 0.0, 0.5073], ["Ga", 0.6667, 0.3333, 0.5073], ["Ga", 0.8333, 0.6667, 0.5073], ["Ga", 0.8333, 0.1667, 0.5073], ["N", 0.1667, 0.6667, 0.4931], ["N", 0.3333, 1.0, 0.4931], ["N", 0.1667, 0.1667, 0.4931], ["N", 0.3333, 0.5, 0.4931], ["N", 0.5, 0.8333, 0.4931], ["N", 0.5, 0.3333, 0.4931], ["N", 0.6667, 0.6667, 0.4931], ["N", 0.8333, 1.0, 0.4931], ["N", 0.6667, 0.1667, 0.4931], ["N", 0.8333, 0.5, 0.4931], ["N", 0.0, 0.8333, 0.4931], ["N", 1.0, 0.3333, 0.4931], ["Ga", 0.1667, 0.6667, 0.4497], ["Ga", 0.3333, 1.0, 0.4497], ["Ga", 0.1667, 0.1667, 0.4497], ["Ga", 0.3333, 0.5, 0.4497], ["Ga", 0.5, 0.8333, 0.4497], ["Ga", 0.5, 0.3333, 0.4497], ["Ga", 0.6667, 0.6667, 0.4497], ["Ga", 0.8333, 1.0, 0.4497], ["Ga", 0.6667, 0.1667, 0.4497], ["Ga", 0.8333, 0.5, 0.4497], ["Ga", 0.0, 0.8333, 0.4497], ["Ga", 1.0, 0.3333, 0.4497], ["N", 0.0, 0.5, 0.4355], ["N", 0.1667, 0.8333, 0.4355], ["N", 0.0, 0.0, 0.4355], ["N", 0.1667, 0.3333, 0.4355], ["N", 0.3333, 0.6667, 0.4355], ["N", 0.3333, 0.1667, 0.4355], ["N", 0.5, 0.5, 0.4355], ["N", 0.6667, 0.8333, 0.4355], ["N", 0.5, 0.0, 0.4355], ["N", 0.6667, 0.3333, 0.4355], ["N", 0.8333, 0.6667, 0.4355], ["N", 0.8333, 0.1667, 0.4355], ["Ga", 0.0, 0.5, 0.3921], ["Ga", 0.1667, 0.8333, 0.3921], ["Ga", 0.0, 0.0, 0.3921], ["Ga", 0.1667, 0.3333, 0.3921], ["Ga", 0.3333, 0.6667, 0.3921], ["Ga", 0.3333, 0.1667, 0.3921], ["Ga", 0.5, 0.5, 0.3921], ["Ga", 0.6667, 0.8333, 0.3921], ["Ga", 0.5, 0.0, 0.3921], ["Ga", 0.6667, 0.3333, 0.3921], ["Ga", 0.8333, 0.6667, 0.3921], ["Ga", 0.8333, 0.1667, 0.3921], ["N", 0.1667, 0.6667, 0.3779], ["N", 0.3333, 1.0, 0.3779], ["N", 0.1667, 0.1667, 0.3779], ["N", 0.3333, 0.5, 0.3779], ["N", 0.5, 0.8333, 0.3779], ["N", 0.5, 0.3333, 0.3779], ["N", 0.6667, 0.6667, 0.3779], ["N", 0.8333, 1.0, 0.3779], ["N", 0.6667, 0.1667, 0.3779], ["N", 0.8333, 0.5, 0.3779], ["N", 0.0, 0.8333, 0.3779], ["N", 1.0, 0.3333, 0.3779], ["H", 0.3333, 1.0, 0.3552], ["H", 0.1667, 0.1667, 0.3552], ["H", 0.3333, 0.5, 0.3552], ["H", 0.5, 0.8333, 0.3552], ["H", 0.6667, 0.6667, 0.3552], ["H", 0.6667, 0.1667, 0.3552], ["H", 0.8333, 0.5, 0.3552], ["H", 0.0, 0.8333, 0.3552], ["H", 1.0, 0.3333, 0.3552], ["Ga", 0.0011, 0.5069, 0.9989], ["Ga", 0.1608, 0.8355, 0.9982], ["Ga", 0.9955, 0.9996, 0.9997], ["Ga", 0.1678, 0.339, 0.9965], ["Ga", 0.3292, 0.6698, 0.0019], ["Ga", 0.3308, 0.1663, 0.0025], ["Ga", 0.4952, 0.4937, 0.0011], ["Ga", 0.6584, 0.8259, 0.9994], ["Ga", 0.4985, 0.0021, 0.0074], ["Ga", 0.6643, 0.3338, 0.0017], ["Ga", 0.8331, 0.6682, 0.0001], ["Ga", 0.8285, 0.1653, 0.9966], ["N", 0.1653, 0.6721, 0.0151], ["N", 0.3291, 0.9973, 0.0149], ["N", 0.1635, 0.1704, 0.0136], ["N", 0.3326, 0.5027, 0.0141], ["N", 0.4988, 0.8347, 0.015], ["N", 0.4976, 0.3318, 0.0165], ["N", 0.6626, 0.6628, 0.0139], ["N", 0.825, 0.997, 0.0129], ["N", 0.667, 0.1675, 0.0149], ["N", 0.8328, 0.5001, 0.0142], ["N", 0.9967, 0.8355, 0.0151], ["N", 0.9974, 0.3343, 0.0115], ["Ga", 0.1659, 0.6676, 0.0576], ["Ga", 0.3306, 0.9988, 0.0585], ["Ga", 0.1654, 0.1677, 0.057], ["Ga", 0.3327, 0.4992, 0.0573], ["Ga", 0.5003, 0.8321, 0.0586], ["Ga", 0.5, 0.3335, 0.0586], ["Ga", 0.6666, 0.666, 0.0573], ["Ga", 0.8323, 0.9998, 0.0566], ["Ga", 0.6691, 0.1685, 0.0583], ["Ga", 0.8342, 0.5007, 0.0573], ["Ga", 0.9996, 0.8338, 0.0575], ["Ga", 0.0001, 0.3336, 0.0559], ["N", 0.0, 0.5, 0.0718], ["N", 0.1667, 0.8333, 0.0718], ["N", 0.0, 0.0, 0.0718], ["N", 0.1667, 0.3333, 0.0718], ["N", 0.3333, 0.6667, 0.0718], ["N", 0.3333, 0.1667, 0.0718], ["N", 0.5, 0.5, 0.0718], ["N", 0.6667, 0.8333, 0.0718], ["N", 0.5, 0.0, 0.0718], ["N", 0.6667, 0.3333, 0.0718], ["N", 0.8333, 0.6667, 0.0718], ["N", 0.8333, 0.1667, 0.0718], ["Ga", 0.0, 0.5, 0.1153], ["Ga", 0.1667, 0.8333, 0.1153], ["Ga", 0.0, 0.0, 0.1153], ["Ga", 0.1667, 0.3333, 0.1153], ["Ga", 0.3333, 0.6667, 0.1153], ["Ga", 0.3333, 0.1667, 0.1153], ["Ga", 0.5, 0.5, 0.1153], ["Ga", 0.6667, 0.8333, 0.1153], ["Ga", 0.5, 0.0, 0.1153], ["Ga", 0.6667, 0.3333, 0.1153], ["Ga", 0.8333, 0.6667, 0.1153], ["Ga", 0.8333, 0.1667, 0.1153], ["N", 0.1667, 0.6667, 0.1295], ["N", 0.3333, 1.0, 0.1295], ["N", 0.1667, 0.1667, 0.1295], ["N", 0.3333, 0.5, 0.1295], ["N", 0.5, 0.8333, 0.1295], ["N", 0.5, 0.3333, 0.1295], ["N", 0.6667, 0.6667, 0.1295], ["N", 0.8333, 1.0, 0.1295], ["N", 0.6667, 0.1667, 0.1295], ["N", 0.8333, 0.5, 0.1295], ["N", 0.0, 0.8333, 0.1295], ["N", 1.0, 0.3333, 0.1295], ["Ga", 0.1667, 0.6667, 0.1729], ["Ga", 0.3333, 1.0, 0.1729], ["Ga", 0.1667, 0.1667, 0.1729], ["Ga", 0.3333, 0.5, 0.1729], ["Ga", 0.5, 0.8333, 0.1729], ["Ga", 0.5, 0.3333, 0.1729], ["Ga", 0.6667, 0.6667, 0.1729], ["Ga", 0.8333, 1.0, 0.1729], ["Ga", 0.6667, 0.1667, 0.1729], ["Ga", 0.8333, 0.5, 0.1729], ["Ga", 0.0, 0.8333, 0.1729], ["Ga", 1.0, 0.3333, 0.1729], ["N", 0.0, 0.5, 0.1871], ["N", 0.1667, 0.8333, 0.1871], ["N", 0.0, 0.0, 0.1871], ["N", 0.1667, 0.3333, 0.1871], ["N", 0.3333, 0.6667, 0.1871], ["N", 0.3333, 0.1667, 0.1871], ["N", 0.5, 0.5, 0.1871], ["N", 0.6667, 0.8333, 0.1871], ["N", 0.5, 0.0, 0.1871], ["N", 0.6667, 0.3333, 0.1871], ["N", 0.8333, 0.6667, 0.1871], ["N", 0.8333, 0.1667, 0.1871], ["Ga", 0.0, 0.5, 0.2305], ["Ga", 0.1667, 0.8333, 0.2305], ["Ga", 0.0, 0.0, 0.2305], ["Ga", 0.1667, 0.3333, 0.2305], ["Ga", 0.3333, 0.6667, 0.2305], ["Ga", 0.3333, 0.1667, 0.2305], ["Ga", 0.5, 0.5, 0.2305], ["Ga", 0.6667, 0.8333, 0.2305], ["Ga", 0.5, 0.0, 0.2305], ["Ga", 0.6667, 0.3333, 0.2305], ["Ga", 0.8333, 0.6667, 0.2305], ["Ga", 0.8333, 0.1667, 0.2305], ["N", 0.1667, 0.6667, 0.2447], ["N", 0.3333, 1.0, 0.2447], ["N", 0.1667, 0.1667, 0.2447], ["N", 0.3333, 0.5, 0.2447], ["N", 0.5, 0.8333, 0.2447], ["N", 0.5, 0.3333, 0.2447], ["N", 0.6667, 0.6667, 0.2447], ["N", 0.8333, 1.0, 0.2447], ["N", 0.6667, 0.1667, 0.2447], ["N", 0.8333, 0.5, 0.2447], ["N", 0.0, 0.8333, 0.2447], ["N", 1.0, 0.3333, 0.2447], ["H", 0.3333, 1.0, 0.2674], ["H", 0.1667, 0.1667, 0.2674], ["H", 0.3333, 0.5, 0.2674], ["H", 0.5, 0.8333, 0.2674], ["H", 0.6667, 0.6667, 0.2674], ["H", 0.6667, 0.1667, 0.2674], ["H", 0.8333, 0.5, 0.2674], ["H", 0.0, 0.8333, 0.2674], ["H", 1.0, 0.3333, 0.2674], ["O", 0.4895, 0.2613, 0.7048], ["O", 0.1537, 0.4495, 0.7167], ["O", 0.1444, 0.3134, 0.6651], ["O", 0.3349, 0.6903, 0.9611], ["Be", 0.6626, 0.7427, 0.8689], ["O", 0.6454, 0.3039, 0.6615], ["O", 0.4871, 0.0721, 0.9108], ["O", 0.9534, 0.0439, 0.7595], ["O", 0.7918, 0.2862, 0.8026], ["O", 0.6293, 0.314, 0.9622], ["O", 0.0399, 0.5698, 0.9599], ["Tb", 0.8523, 0.8697, 0.7949], ["Be", 0.9251, 0.2972, 0.8181], ["O", 0.2283, 0.3952, 0.8739], ["Be", 0.6972, 0.1293, 0.7965], ["O", 0.1542, 0.0526, 0.7109], ["Be", 0.4877, 0.3061, 0.9553], ["Tb", 0.1691, 0.6509, 0.7019], ["O", 0.6793, 0.9725, 0.7353], ["Be", 0.6465, 0.4214, 0.8741], ["Tb", 0.1727, 0.2922, 0.8279], ["Be", 0.4993, 0.3092, 0.6706], ["Tb", 0.8639, 0.6368, 0.7485], ["O", 0.3084, 0.514, 0.8075], ["Be", 0.0515, 0.6952, 0.8451], ["O", 0.0218, 0.3113, 0.79], ["O", 0.5607, 0.0408, 0.7803], ["O", 0.7779, 0.0463, 0.795], ["O", 0.6329, 0.4088, 0.9077], ["O", 0.0193, 0.8247, 0.7796], ["O", 0.4191, 0.1946, 0.7598], ["O", 0.5197, 0.4725, 0.6637], ["Tb", 0.3218, 0.0292, 0.6906], ["O", 0.9091, 0.0613, 0.7034], ["O", 0.1954, 0.3806, 0.9564], ["O", 0.4942, 0.3818, 0.8101], ["O", 0.2914, 0.9221, 0.7686], ["Be", 0.0616, 0.7908, 0.8929], ["Tb", 0.3331, 0.6303, 0.8788], ["Tb", 0.744, 0.4551, 0.817], ["Tb", 0.9624, 0.2985, 0.6939], ["Be", 0.6334, 0.9425, 0.7722], ["O", 0.7943, 0.1476, 0.9564], ["O", 0.2036, 0.793, 0.8361], ["Be", 0.3474, 0.4247, 0.9386], ["O", 0.2045, 0.9321, 0.8959], ["O", 0.5175, 0.6643, 0.8572], ["O", 0.7823, 0.7968, 0.7332], ["O", 0.3487, 0.667, 0.668], ["Be", 0.8358, 0.7198, 0.8568], ["Tb", 0.6971, 0.6491, 0.6907], ["O", 0.0366, 0.0412, 0.8293], ["O", 0.4825, 0.4474, 0.9603], ["O", 0.7217, 0.5685, 0.8586], ["O", 0.9828, 0.007, 0.6598], ["Tb", 0.8699, 0.0391, 0.8611], ["Be", 0.7269, 0.1339, 0.7324], ["Be", 0.3031, 0.3113, 0.883], ["Be", 0.0049, 0.5357, 0.9148], ["Be", 0.3223, 0.8325, 0.7475], ["Be", 0.463, 0.6948, 0.9455], ["Be", 0.3498, 0.9416, 0.9018], ["O", 0.2507, 0.6735, 0.7534], ["O", 0.7007, 0.8539, 0.6643], ["O", 0.9876, 0.6692, 0.9136], ["Be", 0.1885, 0.6082, 0.9463], ["O", 0.3551, 0.191, 0.6582], ["O", 0.367, 0.3866, 0.7331], ["O", 0.8, 0.1375, 0.6604], ["Be", 0.662, 0.1668, 0.6718], ["O", 0.6016, 0.3024, 0.8519], ["O", 0.2968, 0.2918, 0.9165], ["O", 0.9696, 0.5647, 0.8279], ["O", 0.7398, 0.6286, 0.7905], ["O", 0.0092, 0.4903, 0.6673], ["Be", 0.9135, 0.1528, 0.7726], ["Be", 0.6569, 0.3326, 0.7049], ["Be", 0.4588, 0.2595, 0.8359], ["O", 0.1338, 0.8492, 0.9586], ["O", 0.8449, 0.6691, 0.9597], ["Be", 0.9035, 0.3555, 0.7721], ["O", 0.8725, 0.6969, 0.6616], ["Tb", 0.1633, 0.041, 0.7599], ["O", 0.5246, 0.675, 0.7159], ["Tb", 0.5345, 0.6022, 0.8121], ["O", 0.4329, 0.5833, 0.9216], ["O", 0.1619, 0.8333, 0.6636], ["Be", 0.4334, 0.293, 0.7339], ["O", 0.3505, 0.169, 0.9624], ["O", 0.8643, 0.2333, 0.7482], ["O", 0.961, 0.2518, 0.8464], ["O", 0.3784, 0.1182, 0.812], ["O", 0.0201, 0.7241, 0.7112], ["O", 0.3584, 0.8696, 0.7144], ["Tb", 0.0751, 0.3237, 0.9117], ["Tb", 0.1731, 0.0618, 0.9323], ["Tb", 0.2018, 0.9958, 0.8442], ["O", 0.7187, 0.4875, 0.7153], ["Be", 0.842, 0.0068, 0.6706], ["O", 0.9108, 0.3803, 0.9083], ["Be", 0.8442, 0.97, 0.7324], ["O", 0.7383, 0.7881, 0.899], ["O", 0.5172, 0.0229, 0.6638], ["Be", 0.6254, 0.752, 0.7431], ["Tb", 0.668, 0.6, 0.9277], ["O", 0.32, 0.2296, 0.857], ["O", 0.9418, 0.509, 0.7673], ["Tb", 0.2338, 0.4378, 0.7625], ["O", 0.9889, 0.0143, 0.9595], ["Be", 0.0118, 0.7574, 0.6785], ["Be", 0.0422, 0.0547, 0.6915], ["Tb", 0.5319, 0.8579, 0.6932], ["Tb", 0.3334, 0.4601, 0.6907], ["O", 0.4083, 0.8451, 0.8921], ["Be", 0.5477, 0.9822, 0.8969], ["O", 0.7051, 0.0392, 0.8953], ["O", 0.164, 0.568, 0.9134], ["Tb", 0.6965, 0.2475, 0.922], ["O", 0.7034, 0.2111, 0.7061], ["O", 0.6037, 0.7834, 0.7763], ["O", 0.9946, 0.092, 0.9019], ["O", 0.2369, 0.2422, 0.7846], ["O", 0.7747, 0.8125, 0.8426], ["O", 0.9932, 0.7812, 0.8621], ["Be", 0.387, 0.2533, 0.79], ["Tb", 0.1324, 0.7015, 0.7908], ["Be", 0.4252, 0.0627, 0.7811], ["Be", 0.0002, 0.7008, 0.9485], ["Tb", 0.8005, 0.9709, 0.9324], ["O", 0.6179, 0.7858, 0.9585]]}, "definitions": "The barrier for holes is the channel's valence edge less the insulator's, and that for electrons is the insulator's conduction edge less the channel's. By our own rule, the glass's valence edge passes over one filled level for every 20 anions, which in oxides usually puts it 0.2 to 0.7 eV under the highest, and with nitrogen can put it further. Its conduction edge passes over up to as many empty levels that are spread over fewer than ten atoms.", "run_times": ["r²SCAN and HSE06 on the channel's crystal in our DFT code (4 atoms): 11 s on 16 vCPUs (Intel Xeon).", "melt, quench and vibrations of the glass with PET-MAD, 6 runs (121 atoms): 1,075 to 2,117 s each on 4 vCPUs (Intel Xeon).", "r²SCAN relaxation of the glass in our DFT code, 6 runs (121 atoms): 95 to 369 s each on 16 vCPUs (AMD EPYC, Intel Xeon).", "levels of the glass in our DFT code, once with HSE06 and twice with dielectric-dependent PBE0, 6 runs (121 atoms): 212 to 403 s each on 16 vCPUs (AMD EPYC, Intel Xeon).", "melt and quench of the insulator on the channel with PET-MAD, 10 runs (298 atoms): 808 to 1,877 s each on 16 vCPUs (AMD EPYC, Intel Xeon).", "r²SCAN relaxation of the stack in our DFT code, 10 runs (388 atoms): 282 to 616 s each on 16 vCPUs (AMD EPYC, Intel Xeon)."]}